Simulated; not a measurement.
{"formula": "MnNi5Sb", "space_group": "P4/mmm", "property": "optical response and colour of a metal", "method": {"name": "r²SCAN", "program": "dft", "known_error": "In our tests on 21 metals, its reflectance near 633 nm missed the measured one by 4 percentage points in the median, but by 19 to 28 in copper, TiN and AuAl₂, and in an earlier test by 38 in VN."}, "notes": ["The spectrum is that of independent particles, without local fields or spin–orbit coupling. The free electrons' damping isn't calculated, but taken as 0.1 eV. The transitions between bands are smeared by 0.1 eV, and their lifetimes, which would smooth peaks and dips, are left out.", "A reflectance is a flat surface's at normal incidence, and the colour is that of its mirror reflection in daylight. They and ε are means over polarisations. The film is free-standing and has that mean ε, and the sunlight is AM1.5G. The sphere is far smaller than the wavelength, and a value for a range is a mean over photon energy.", "These are the figures of the magnetic order that is given, and can change much with that order. The plasma energy and colour can be far off if the moments are false.", "The lowest plasmon is taken as the first energy at which ε₁ rises through zero with an ε₂ under 2, or under 5 if that zero is sharp. The strongest peak of energy loss can lie far higher. Over 8 eV ε₁ often grazes zero, so the plasmon can be many eV wide, and another zero could have counted. Its energy hasn't been tested against measurement.", "The remaining notes are on the crystal's structure and ground state.", "r²SCAN can give a metal moments that are too large, or that the real one lacks, and can choose the wrong order."], "values": {"unscreened_plasma_energy_of_free_electrons_eV": 3.98, "least_unscreened_plasma_energy_over_polarisations_eV": 3.9, "polarisation_of_plasmon_and_onset": "none, as they are those of the mean ε", "lowest_plasmon_eV": 13.18, "interband_onset_eV": null, "reflectance_percent": {"450 nm": 57, "550 nm": 66, "633 nm": 67, "650 nm": 67}, "permittivity_at_633_nm": {"ε1": -12, "ε2": 25}, "interband_ε2": {"0.5 eV": 67, "0.75 eV": 55, "1 eV": 45, "1.25 eV": 46, "1.5 eV": 41, "2 eV": 24, "3 eV": 13, "5 eV": 7.2}, "plasmonic_quality_−ε1/ε2_at_633_nm": 0.47, "colour_CIELAB": {"L*": 84, "a*": -1, "b*": 7, "C*": 7}, "sunlight_absorbed_by_an_opaque_piece_percent": 34, "daylight_through_a_10_nm_film_percent": 20, "width_of_hyperbolic_range_eV": 0.0, "absorption_of_a_small_sphere_in_water_um2_per_um3": {"400 to 700 nm": 15, "700 to 1350 nm": 3.4}, "mean_interband_ε2_from_800_to_2500_nm": 49}, "structure": {"cell": {"a": 3.565, "c": 7.191}, "sites": [["Mn", "1a", 0, 0, 0], ["Ni", "1c", 0.5, 0.5, 0], ["Ni", "4i", 0, 0.5, 0.2443], ["Sb", "1d", 0.5, 0.5, 0.5]], "relaxed_in": "r²SCAN", "starting_structure": "a calculated one from the Alexandria database"}, "ground_state": {"method": "r²SCAN", "program": "dft", "energy_above_hull_meV_per_atom": 98, "magnetic_order": "ferromagnetic"}, "notes_on_the_results": {"notes": ["The free electrons' plasma energy is 3.98 eV (3.9 across c and 4.1 along c). The mean ε₁ first rises through zero at 1.07 eV, but with an ε₂ of 46 that is too damped to count as a plasmon. The lowest zero that is sharp, or has little loss, is the plasmon at 13.18 eV.", "The mean ε₂ of the transitions between bands is already over 1 at 0.3 eV, the lowest energy that is looked at, so no onset is given. A clear window, in which it stays under 1 just above the plasmon, is looked for only where the plasmon lies under 5 eV.", "At 633 nm, depending on the polarisation, it reflects 64% across c and 71% along c, a contrast of 7 points.", "The absorption of a small sphere of it in water has no strong, clear peak between 0.5 and 5 eV, but rises to 73 μm² per μm³ by 5 eV. The sphere's plasmon needs ε₁ near −3.5 and a small ε₂.", "From 0.88 eV to 1.25 eV, ε₁ is negative for one polarisation and positive for another. But to count as hyperbolic it has to be larger in size than ε₂ in both, and no such range is 0.05 eV wide. Within that stretch it comes nearest at 0.99 eV, where ε is −10 + 48i across c and 10 + 45i along c."]}, "run_times": {"this_property": ["r²SCAN single point with independent-particle optics (7 atoms, 968 k-points, 484-point k-mesh for the optics, 124 bands, k·p interpolation between the k-points, spin-polarised): 3.0 min on 4 vCPUs (AMD EPYC)."]}}